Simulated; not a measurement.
{"formula": "YS2", "space_group": "Pnma", "property": "band gap", "method": {"name": "HSE06, without phonons or spin–orbit coupling, but for the values that name the coupling", "program": "dft", "known_error": "In our tests on 150 semiconductors to which it gave 1 to 4 eV, HSE06 missed the measured gap by 0.3 eV on average, and was up to about 1 eV too narrow in ionic ones."}, "notes": ["HSE06's band edges were sought on its k-mesh, at points where the ground state's bands lie at or near their edges, and where its own levels pointed to a narrower gap. So a place that symmetry doesn't fix is usually taken from those bands, and is only rough.", "Coordinates of k are in the reciprocal axes of the conventional cell."], "caution": "The crystal's structure or ground state is in some doubt; see the notes after the results.", "values": {"band_gap_eV": 1.0, "gap_type": "indirect", "valence_top_at": "near k = (0.43, 0.05, 0.47)", "conduction_bottom_at": "Γ", "least_direct_gap_eV": 2.07, "least_direct_gap_at": "Γ", "band_gap_with_spin_orbit_eV": 1.0}, "structure": {"cell": {"a": 7.806, "b": 15.784, "c": 3.945}, "sites": [["Y", "8d", 0.1291, 0.1119, 0.2181], ["S", "4c", 0.105, 0.25, 0.6617], ["S", "4c", 0.3888, 0.25, 0.1569], ["S", "8d", 0.1253, 0.5655, 0.2404]], "relaxed_in": "r²SCAN", "starting_structure": "a guess, made by putting other elements into another crystal's structure, and relaxing or resizing it with learned potentials"}, "ground_state": {"method": "r²SCAN", "program": "dft", "energy_above_hull_meV_per_atom": 24, "band_gap_eV": 0.56, "magnetic_order": "none"}, "notes_on_the_results": {"notes": ["Spin–orbit coupling doesn't change the gap in r²SCAN on this structure, and so is taken not to change HSE06's.", "The remaining notes are on the crystal's structure and ground state.", "Another structure of this formula, one from OQMD in space group C2/m, lies 22 meV per atom below the crystal."]}, "run_times": {"this_property": ["HSE06 single point with band energies (24 atoms, 32 k-points, bands at 3 k-points): 29 s on 32 vCPUs (AMD EPYC).", "r²SCAN+SOC single point with band energies (24 atoms, 36 k-points, with a search for the band edges over many further k-points): 28 s on 16 vCPUs (AMD EPYC).", "Together these used 23 vCPU-minutes.", "Of these, the runs added for a study of the band edges with spin–orbit coupling (methods run: r²SCAN+SOC) used 7.5 vCPU-minutes.", "A calculation may also rest on runs that weren't added for it."]}}